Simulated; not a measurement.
{"formula": "Ba2ZrVO6", "space_group": "I4/mmm", "property": "surface energy and band edges", "of": {"face": "(0 0 1)", "terminations": ["O, with 2 Ba at 0.13 Å beneath it as cut", "ZrVO4, with O at 1.88 Å beneath it as cut"]}, "method": {"name": "r²SCAN+U (U = 1 eV on V) on a slab", "program": "dft"}, "notes": ["The cut breaks 23.7 Ba–O (2.87 Å), 3.0 V–O (1.88 Å) and 3.0 Zr–O (2.14 Å) bonds per nm², for the two new faces together.", "The slab's two sides differ, so its energy and stress are their means, and any pair of numbers is in the order of the terminations.", "In the slab, the orbitals that have a U started from the crystal's own filling. The free atoms were slightly shaken. The outer ions' other fillings weren't searched, and one may lie lower.", "The slab is bare and stoichiometric. A learned potential (PET-OMat) chose its cut and starting positions, from which r²SCAN+U relaxed it, with its middle held.", "The remaining notes are on the crystal's structure and ground state.", "r²SCAN+U can choose the wrong magnetic order, or give one to a crystal that really has none.", "A U can give moments to a compound with one d electron that really has none, as it does the metal SrVO₃, and VO₂, whose ions really pair."], "caution": "Some of these results are doubtful; see the notes after them.", "values": {"mean_surface_energy_J_per_m2": null, "ionisation_energy_eV": null, "electron_affinity_eV": null}, "structure": {"cell": {"a": 5.806, "c": 8.027}, "sites": [["Ba", "4d", 0, 0.5, 0.25], ["Zr", "2a", 0, 0, 0], ["V", "2b", 0, 0, 0.5], ["O", "4e", 0, 0, 0.2663], ["O", "8h", 0.2547, 0.2547, 0]], "relaxed_in": "r²SCAN+U (U = 1 eV on V)", "starting_structure": "a calculated one from the Alexandria database", "slab": {"atoms": 60, "thickness_A": 12.0, "surface_cell": {"a": 8.21, "b": 8.21, "gamma": 90.0}}}, "ground_state": {"method": "r²SCAN+U", "program": "dft", "energy_above_hull_meV_per_atom": 38, "magnetic_order": "antiferromagnetic"}, "notes_on_the_results": {"notes": ["Those differ slightly, which adds to the error of any difference between the runs, and can by itself fail a check.", "The slab, or the cell that it's set against, may not have kept the crystal's state of spins and orbitals. So its figures are unreliable, and none is given as a value.", "The remaining notes are on the crystal's structure and ground state.", "The lowest calculated mixture of competing phases rests on the fitted energy of V, with which that metal's compounds are usually off by 0.1 eV for each of its atoms, and seldom by over 0.3. Alloys and other metal-rich compounds of V are left out in r²SCAN+U, and one of them might lower the mixture."], "on_the_method": {"known_error": "None applies, since it gives no value."}}, "run_times": {"this_property": ["The learned potential PET-OMat, first guess at the structure, which DFT may not use (20 atoms): 8 s on 4 vCPUs (AMD EPYC).", "The learned potential PET-OMat, screening and relaxations of candidate slabs, 5 runs: from 83 s (at most 96 atoms, 1 face) to 18 min (at most 200 atoms, 5 faces) on 16 vCPUs (AMD EPYC), summing to 26 min.", "r²SCAN+U single point, 11 runs (spin-polarised): from 8 s (20 atoms, 5×5×5 k-mesh) to 9.3 min (100 atoms, 15 k-points, cell with vacuum) on 16 vCPUs (AMD EPYC), summing to 27 min.", "r²SCAN+U single point (100 atoms, 60 k-points, spin-polarised, cell with vacuum): 13 min on 32 vCPUs (AMD EPYC).", "r²SCAN+U relaxation in a fixed cell, 8 runs (spin-polarised): from 81 s (20 atoms, 120 k-points, 6 steps) to 16 min (60 atoms, 28 k-points, cell with vacuum, 14 steps) on 16 vCPUs, summing to 43 min.", "r²SCAN+U single point with band energies (60 atoms, 25 k-points, bands at 38 k-points, spin-polarised, cell with vacuum): 3.4 min on 16 vCPUs (AMD EPYC).", "r²SCAN+U single point with band energies, 2 runs (20 atoms, bands at 1 k-point, spin-polarised): 16 s (32 k-points) and 25 s (64 k-points) on 4 vCPUs (Intel Xeon).", "HSE06 single point with band energies (20 atoms, 32 k-points, bands at 2 k-points, spin-polarised): 50 s on 16 vCPUs (AMD EPYC).", "HSE06 single point (40 atoms, 9 k-points, spin-polarised, cell with vacuum): 15 min on 16 vCPUs (AMD EPYC).", "r²SCAN+U single point (100 atoms, 16 k-points, spin-polarised, cell with vacuum): 11 min on 32 vCPUs (AMD EPYC).", "Together these used 43 vCPU-hours.", "These runs were for 4 cuts of its faces together."]}}